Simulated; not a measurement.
{"property": "adsorption energy", "adsorbate": "Si(nPr)Cl3", "adsorbate_name": "trichloro(propyl)silane", "adsorbate_formula": "C3H7Cl3Si", "surface": "bare monoclinic WO₃(001)", "series": ["Adsorption of Si(nPr)Cl3 on bare oxides, changing the oxide"], "definition": "The energy of the slab with one adsorbate, less those of the relaxed clean slab and the free adsorbate, so that a negative one means binding. It has no zero-point, thermal or spin–orbit term.", "method": "Plane-wave PAW DFT, with a dipole correction and Gaussian smearing of 0.01 eV, extrapolated to none. r²SCAN+rVV10 relaxed the slabs at a cutoff of 570 eV with a shifted 2×2 mesh. rev-vdW-DF2, RPBE-D3, HSE06-D3 and ωB97M-V are self-consistent single points on those structures, at 510 eV (570 for ωB97M-V). D3 is the dftd3 library's, with zero damping for RPBE and Becke–Johnson damping for HSE06. The free adsorbate is in a box, at Γ, relaxed from a conformer that the learned potential OrbMol chose. The DFT code's cutoffs are the middle of a smooth edge, and its single points have its search for lower electronic states. The slab's runs have no spin, and that with the adsorbate was tested for a magnetic state.", "slab": "The slab was cut from the bulk crystal, with 4 layers of octahedra, of which the lowest 2 are held. Half of the outer W keep their upright O. Its back is bare and relaxed. Its cell has 96 O and 32 W, and one adsorbate on one side, which is 0.92 per nm².", "search": "The learned potential PET-MAD with D3 and another learned potential proposed poses from 240 starts and 48 further moves. DFT took a few steps in 13 trials, and went on to relax 7. The search was for the whole molecule, and didn't look for its reactions, whose products may lie much lower. Starts were put in contact, so a barrier may lie between the gas and a structure here.", "known_errors": "Against 25 measured energies of small molecules on bare MgO, TiO₂ and ZnO, r²SCAN+rVV10 passed our check. It missed them by 0.12 eV on average (20% of their mean), always binding too strongly, and changes between like cases by 0.08 eV (23%). The other methods' errors in the energies were 9% in rev-vdW-DF2, 17% in RPBE-D3, 24% in HSE06-D3 and 19% in ωB97M-V. None of those adsorbates had Cl or Si, so this case counts as unchecked. In 76 adsorptions of molecules on silicon and, less often, its oxide and nitride, mostly weak ones, the mean differences from our values corrected to CCSD(T) were 8% (0.05 eV) for r²SCAN+rVV10, 10% for rev-vdW-DF2, 12% for ωB97M-V, 15% for RPBE-D3 and 17% for HSE06-D3. In 70 random cases, two searches that were at least as thorough as this one differed by over 0.05 eV in five (by up to 1.2 eV, or about 50%), and in a sixth only one of them found a minimum with the molecule whole. So a lower structure is missed in a few per cent or more. In 25 cases, 1.3 to 2 times the area moved the energy by 0.02 eV on average (1%), and 0.19 at most. In 27 cases on nine crystalline faces, a slab half as thick again moved it by 0.01 eV on average (1%) and 0.08 at most, but on rutile TiO₂(110) the thickness moved it by up to 0.3 eV (12%).", "notes": ["The crystal's relaxed lattice is up to 2.5% from the measured one (Acta Cryst. B 25, 1420), and the slab's W planes lie 3 to 4% further apart than in that relaxed crystal."], "adsorption_energy_eV": {"r²SCAN+rVV10": -0.86, "rev-vdW-DF2": -0.65, "RPBE-D3": -0.76, "HSE06-D3": -0.98, "ωB97M-V": -0.91}, "agreement": "The 5 functionals agree on the sign. They span 0.33 eV, or 38% of r²SCAN+rVV10's value.", "lower_product_from_another_start": {"about": "So in r²SCAN+rVV10 the whole adsorbate is at best metastable. The barrier to this wasn't calculated and may be high, and other products may lie lower.", "binding": "It is split into C3H7Cl2Si (bonded to the surface's O and W) and Cl (bonded to the surface's W). Within the adsorbate 1 Si–Cl bond opened.", "energy_from_the_same_zero_eV": {"r²SCAN+rVV10": -1.31, "rev-vdW-DF2": -1.0, "RPBE-D3": -0.45, "HSE06-D3": -1.1, "ωB97M-V": -1.24}}, "log10_of_the_desorption_rate_per_s": {"about": "Only an estimate, which takes the binding energy for the barrier. Its prefactor of 1e16 per second is assumed, and could be off by two or three powers of ten. Each 0.1 eV of error in the energy is about another, and r²SCAN+rVV10 mostly binds too strongly, so the true rate is probably higher, and may lie outside the range. A reaction may come first.", "150 °C": {"r²SCAN+rVV10": 6, "range_over_the_functionals": [4, 8]}, "300 °C": {"r²SCAN+rVV10": 8, "range_over_the_functionals": [7, 10]}}, "in_r²SCAN+rVV10": {"geometry": {"about": "A bond here is a distance within 0.4 Å of the sum of two covalent radii, or 0.3 Å with H.", "binding": "1 of its Cl is bonded to 1 W of the surface.", "bonds_to_the_surface": {"adsorbate Cl (which had bonds to 1 Si) to surface W (which had bonds to 5 O)": {"ang": [3.04], "bond_index_ICOBI": [0.12]}}, "height_of_its_lowest_Cl_over_the_outermost_O_ang": 0.66, "its_most_changed_bonds_free_and_adsorbed_ang": {"Si–Cl": [[2.04, 2.082], [2.042, 2.031], [2.041, 2.034]]}, "largest_move_in_the_slab_but_for_H_ang": {"O": 0.2}, "shortest_distance_to_its_periodic_images_ang": 4.08}, "parts_of_the_energy_eV": {"straining_the_slab": 0.08, "straining_the_adsorbate": 0.07, "between_its_periodic_images_without_the_slab": -0.02, "joining_the_two_in_those_shapes": -0.99}, "rVV10's_term_within_the_whole_eV": -0.57, "bader_charges_e": {"net_on_the_adsorbate's_atoms": 0.08, "at_its_closest_bonds_before_and_after": {"adsorbate Cl (which had bonds to 1 Si)": [-0.78, -0.75], "surface W (which had bonds to 5 O)": [3.13, 3.13]}}, "dipole_of_the_free_adsorbate_debye": 2.16, "shift_of_the_vacuum_level_on_adsorption_eV": -0.33, "other_relaxed_structures": [{"binding": "1 of its Cl is bonded to 1 W of the surface.", "closest_bonds": ["adsorbate Cl (which had bonds to 1 Si) to surface W (which had bonds to 5 O), 3.04 Å"], "energy_from_the_same_zero_eV": -0.8}], "structure": {"about": "In Å, from the slab's nearest atom, with z along the outward normal.", "cell_ang": [[10.416, 0.0, 0.0], [-0.042, 10.416, 0.0], [0.0, 0.0, 37.0]], "adsorbate": ["Si 1.65 3.56 1.94", "C -2.48 3.22 1.17", "C -1.24 3.52 2.01", "C 0.02 3.00 1.31", "H -2.55 2.16 0.93", "H -2.44 3.80 0.24", "H -3.40 3.52 1.68", "H -1.17 4.60 2.17", "H -1.33 3.05 2.99", "H 0.00 3.26 0.25", "H 0.05 1.90 1.34", "Cl 3.12 2.83 0.66", "Cl 1.91 5.58 2.03", "Cl 2.06 2.79 3.77"], "nearest_atoms_of_the_slab": ["O 0.00 0.00 0.00", "O -0.47 5.69 -0.05", "O 1.39 4.44 -1.71", "O 1.16 1.83 -1.70", "W -2.57 2.92 -2.36", "O -1.19 4.13 -2.19", "O -3.76 4.41 -2.12", "O -1.49 1.54 -1.75", "O -5.19 5.28 0.04", "W 2.51 3.05 -2.31", "O -4.06 1.91 -1.70", "O 4.90 0.35 0.02", "W -0.08 5.70 -1.69", "O 3.71 1.58 -2.14", "O 3.98 4.19 -2.17", "W 0.04 0.32 -1.66", "W -5.17 5.56 -1.62", "W 5.16 0.46 -1.64"]}}, "orbital_levels_from_the_vacuum_eV": {"about": "A thin slab's edges differ from a thick crystal's, and may be those of either face. An empty level within 1.2 eV of the vacuum is left out.", "r²SCAN+rVV10": {"clean_slab_over_the_whole_zone": {"highest_filled": -8.24, "lowest_empty": -6.9}, "free_adsorbate": {"highest_filled": -7.87}, "clean_slab_on_the_mesh": {"highest_filled": -8.37, "lowest_empty": -6.31}, "with_the_adsorbate_on_the_mesh": {"highest_filled": -8.02, "lowest_empty": -5.98, "shares_of_those_on_the_adsorbate": [0.02, 0.0]}}, "HSE06": {"clean_slab_over_the_whole_zone": {"highest_filled": -8.99, "lowest_empty": -6.78}, "free_adsorbate": {"highest_filled": -8.51}, "clean_slab_on_the_mesh": {"highest_filled": -9.12, "lowest_empty": -6.17}, "with_the_adsorbate_on_the_mesh": {"highest_filled": -8.75, "lowest_empty": -5.86, "shares_of_those_on_the_adsorbate": [0.88, 0.0]}}}, "runs_below": "They are those on the slab with its adsorbate, and any that ran out of memory. The references' had like inputs, and are left out with their warnings. The first steps were stopped after six on purpose, which the DFT code can call a failure.", "run_times": ["relaxations with a learned potential, and not DFT (142 atoms): 50 s on one shared H100.", "search for poses with the learned potential PET-MAD-S 1.6.0 and D3 (142 atoms): 1,215 s on 16 vCPUs (Intel Xeon).", "r²SCAN+rVV10 first steps from several poses in the DFT code, 4 runs (142 atoms): 558 to 1,225 s each on 8 vCPUs (AMD EPYC).", "r²SCAN+rVV10 relaxation, 7 runs (142 atoms): 308 to 3,265 s each on 8 vCPUs (AMD EPYC, Intel Xeon).", "r²SCAN+rVV10 single point, 3 runs (142 atoms): 326 to 1,026 s each on 16 vCPUs (AMD EPYC, Intel Xeon).", "rev-vdW-DF2 and RPBE single points, 2 runs (142 atoms): 184 to 258 s each on 8 vCPUs (AMD EPYC).", "HSE06 single point, 2 runs (142 atoms): 1,452 to 2,305 s each on 16 vCPUs (AMD EPYC, Intel Xeon).", "run in the DFT code that needed more memory, 2 runs: 2,250 to 2,830 s each on 16 vCPUs (AMD EPYC, Intel Xeon).", "ωB97M-V single point, 2 runs (142 atoms): 3,879 to 6,809 s each on 32 vCPUs (Intel Xeon)."]}